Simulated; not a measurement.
{"formula": "MgAgP", "space_group": "F-43m", "property": "dielectric response", "method": {"name": "r²SCAN perturbation theory, at 0 K", "program": "dft"}, "notes": ["In our tests on crystals that have gaps under 1.5 eV and no Pb or Bi, the electronic permittivity was up to 40% off.", "The indices and the reflectance, at normal incidence, hold well below the gap and above the vibrations, and the polarisability is by Clausius and Mossotti's relation.", "The listed frequencies are harmonic, at Γ and transverse, with each degenerate set given once. Stability away from Γ wasn't calculated.", "The static permittivity is for a cell that keeps its shape, so it leaves out any part from a piezoelectric strain."], "caution": "Some of these results are doubtful; see the notes after them.", "structure": {"cell": {"a": 6.103}, "sites": [["Mg", "4a", 0, 0, 0], ["Ag", "4b", 0.5, 0.5, 0.5], ["P", "4c", 0.25, 0.25, 0.25]], "relaxed_in": "r²SCAN", "starting_structure": "a calculated one from the Alexandria database"}, "values": {"static_permittivity": 20.3, "electronic_permittivity": 11.8, "ionic_permittivity": 8.43, "refractive_index": 3.44, "principal_refractive_indices": [3.442, 3.442, 3.442], "birefringence": 0.0, "reflectance_below_the_gap": 0.302, "electronic_polarisability_Å3_per_formula_unit": 10.6, "static_permittivity_tensor": [[20.3, 0, 0], [0, 20.3, 0], [0, 0, 20.3]], "electronic_permittivity_tensor": [[11.8, 0, 0], [0, 11.8, 0], [0, 0, 11.8]], "born_charges_e": [{"site": "Mg", "mean": 2.09}, {"site": "Ag", "mean": 1.15}, {"site": "P", "mean": -3.24}], "infrared_active_frequencies_cm-1": [124, 266], "permittivity_that_each_adds": [2.51, 5.92], "other_optical_frequencies_cm-1": [], "highest_polar_longitudinal_frequency_cm-1": 328}, "ground_state": {"method": "r²SCAN", "program": "dft", "energy_above_hull_meV_per_atom": 73, "magnetic_order": "none"}, "notes_on_the_results": {"notes": ["The k-mesh may be coarse for the vibrations. It wasn't refined further, since a small error in their forces would change the static permittivity by under 4%.", "The least direct gap is only 0.47 eV in r²SCAN, whose gaps are usually too narrow, so the electronic permittivity and the figures that grow with it may be too large. In our tests r²SCAN's ε∞ was 7% above measurement in GaAs, but 29% in Cu₂O, whose band edge has d states.", "Of the 8.43 that the ions add to the mean permittivity, 5.92 comes from the vibration at 266 cm⁻¹ (kinetic energy 58% Mg and 42% P) and 2.51 from that at 124 cm⁻¹ (39% P, 34% Ag and 27% Mg). The polar vibrations' mean frequency, weighted by what each adds and taken over inverse squares, is 184 cm⁻¹.", "The lowest optical vibration's kinetic energy is 39% P, 34% Ag and 27% Mg, and the highest one's 58% Mg and 42% P.", "The remaining notes are on the crystal's structure and ground state.", "In r²SCAN, a gap as narrow as this crystal's is often half the real one, or less."], "on_the_method": {"known_error": "In our tests against measurements, in r²SCAN, electronic permittivities over 5, in transition metals' compounds, were typically 16% too high (12 crystals), and static ones from 20 to 40 were 16% off (20, mostly measured at room temperature)."}}, "run_times": {"this_property": ["r²SCAN DFPT Γ-point phonons, permittivity and Born charges with their ground state (3 atoms, 9×9×9 k-mesh, further k-points of its own for the field's response): 29 s on 4 vCPUs (Intel Xeon)."]}}